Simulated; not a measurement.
{"formula": "ZnNiPdO4", "space_group": "Imma", "property": "band gap", "method": {"name": "HSE06, without phonons or spin–orbit coupling", "program": "dft", "known_error": "In our tests on 44 magnetic insulators of 3d metals, HSE06 missed the measured gap, mostly an edge of absorption, by 0.7 eV on average, and was usually too wide."}, "notes": ["Whether the gap is direct is judged in the zone of the magnetic cell, which is twice as large as the crystal's primitive cell and folds its bands.", "HSE06 can hold up moments and open a false gap in a compound that is really a metal, as many with one d electron or a mixed valence are.", "The remaining notes are on the crystal's structure and ground state.", "r²SCAN+U can choose the wrong magnetic order, or give one to a crystal that really has none."], "structure": {"cell": {"a": 5.866, "b": 6.037, "c": 8.52}, "sites": [["Zn", "4e", 0, 0.25, 0.6442], ["Ni", "4c", 0.25, 0.25, 0.25], ["Pd", "4a", 0, 0, 0], ["O", "8h", 0, 0.0194, 0.2348], ["O", "8i", 0.2287, 0.25, 0.0036]], "relaxed_in": "r²SCAN+U (U = 2.4 eV on Ni)", "starting_structure": "a calculated one from the Alexandria database"}, "values": {"band_gap_eV": 1.25, "gap_type": "direct", "least_direct_gap_eV": 1.25, "sizes_of_the_largest_moments_within_atomic_spheres_μB": {"Ni": 1.7}}, "ground_state": {"method": "r²SCAN+U", "program": "dft", "energy_above_hull_meV_per_atom": 0, "band_gap_eV": 0.18, "magnetic_order": "antiferromagnetic"}, "run_times": {"this_property": ["HSE06 single point with band energies, 2 runs (28 atoms, 24 k-points, spin-polarised): 70 s (bands at 5 k-points) and 73 s (bands at 4 k-points) on 16 vCPUs (AMD EPYC)."]}}